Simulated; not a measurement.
{"guest": "O", "face": "CoSi(100)", "about": "O in place of Co, from the face inwards. That bears on whether it gathers at the face of a growing film of CoSi, or is buried in it. The face was cut from the crystal with a = 4.42 Å, with Co and Si outermost. In r²SCAN+rVV10 a thinner clean slab has a lower magnetic state, which isn't used.", "method": "Plane-wave PAW DFT in VASP 6.6.1, with its usual datasets at 450 eV. rev-vdW-DF2 made the structures, from the proposals of the learned potential PET-MAD. RPBE, BEEF-vdW and r²SCAN+rVV10 are single points on those, with all lengths scaled to each one's own lattice. The face is an ideal one, in a small cell with no other defect, and energies are electronic unless they say otherwise. The slab is Co40Si40, 9.7 Å thick with its lowest 24 atoms held, in a cell of 0.78 nm² by 23.3 Å. Its k-mesh is 3×3 for structures and 4×4 shifted for energies, which are extrapolated from a Gaussian smearing of 0.2 eV, and have a dipole correction. The slab's runs have no spin, and each state was tested for a magnet from one start in rev-vdW-DF2. Against rev-vdW-DF2's, lengths are +0.9% in RPBE, +0.3% in BEEF-vdW, -0.9% in r²SCAN+rVV10. The guest is counted from H2O less H2, in the gas, and the atom that it replaces from ferromagnetic solid Co, which needn't be in equilibrium with this compound.", "search": "One Co atom was replaced in each of 4 of its planes. At each site, PET-MAD relaxed 32 starts up to 1.5 Å off the site, and DFT the lowest one or two that stayed within 2.4 Å of it and left the other atoms on theirs. Any structure in which whole planes of the film had slid was set aside, even if lower, since these values are for the unfaulted film. The guest may be lower between the atoms, on top of the face, or where a neighbour has filled the site, none of which is sought here, and nor is any barrier.", "known_errors": ["Our check against measurements, mostly quoted ones, had only lone atoms in pure metals, with no halogen and only two on a lattice site. It added the interstitials' zero-point energies. For the deepest H's energy against the enthalpy of solution in the bulk, in 14 cases (H), rev-vdW-DF2 was off by a mean 0.11 eV (24% of their mean size), and by 21% in the changes between them, which met our mark. The first figure is 42% in RPBE, 52% in BEEF-vdW and 23% in r²SCAN+rVV10. For the face's state against the deepest, beside the enthalpy of segregation, in 15 cases (C, S, Si and H), rev-vdW-DF2 was off by a mean 0.29 eV (23% of their mean size), and by 56% in the changes between them, which missed our mark. The first figure is 25% in RPBE, 25% in BEEF-vdW and 30% in r²SCAN+rVV10. Those on a lattice site were off by 0.70 eV (50%) and 0.75 eV (79%), against measurements that we had marked beforehand as weak.", "In random samples, the differences between a case's states and tops moved by a mean 0.01 eV (1% of their mean size) and at most 0.10 eV, in 174 cases, with two more k-points each way in rev-vdW-DF2. Lone atoms' formation energies then moved by a mean 0.01 eV (1% of their mean size) and at most 0.14 eV, in 171 cases. The Bader charges' grid wasn't tested.", "Our DFT code, a second code with its own datasets, differed on the energies between states and tops by a mean 0.02 eV (1% of their mean size) and at most 0.14 eV, in 122 cases, and in r²SCAN+rVV10 by a mean 0.02 eV (1% of their mean size) and at most 0.15 eV, in 122 cases. It didn't repeat the formation energies.", "On lattice sites, a larger slab moved those differences in rev-vdW-DF2 by a mean 0.11 eV (13% of their mean size) and at most 0.53 eV, in 18 cases, and the formation energies by a mean 0.09 eV (5% of their mean size) and at most 0.59 eV, in 20 cases.", "Between the atoms, a larger slab moved those differences in rev-vdW-DF2 by a mean 0.08 eV (4% of their mean size) and at most 0.37 eV, in 9 cases, and the formation energies by a mean 0.05 eV (4% of their mean size) and at most 0.20 eV, in 9 cases.", "With three times the starts, on the same potential, 1 of 119 states and 1 of 15 tops were new or over 0.05 eV lower."], "sites": [{"site_under_the_outermost_atoms_Å": 0.1, "the_guest_lies": "beside or over the vacancy, rather than in it", "formation_energy_eV": {"rev-vdW-DF2": -0.2, "RPBE": 0.23, "BEEF-vdW": 0.01, "r²SCAN+rVV10": -0.33, "range": "0.56 eV, 291% of their mean size", "signs": "differ"}, "energy_over_that_at_4.3_Å_eV": {"rev-vdW-DF2": -3.12, "RPBE": -3.2, "BEEF-vdW": -3.24, "r²SCAN+rVV10": -3.33, "range": "0.21 eV, 7% of their mean size", "signs": "agree"}, "in_rev-vdW-DF2": {"move_off_the_site_Å": 1.8, "height_over_the_clean_face's_outermost_atoms_Å": 0.96, "nearest_neighbours_Å": {"Si": [1.71, 1.73]}, "bader_charge_e": -1.55, "largest_move_of_a_film_atom_Å": 0.35, "it_and_its_neighbours_Å": "O 0.00 0.00 0.96; Si -0.56 1.33 0.05; Si 0.91 -0.71 -0.33"}}, {"site_under_the_outermost_atoms_Å": 0.9, "the_guest_lies": "beside or over the vacancy, rather than in it", "formation_energy_eV": {"rev-vdW-DF2": 0.5, "RPBE": 0.9, "BEEF-vdW": 0.68, "r²SCAN+rVV10": 0.33, "range": "0.57 eV, 95% of their mean size", "signs": "agree"}, "energy_over_that_at_4.3_Å_eV": {"rev-vdW-DF2": -2.42, "RPBE": -2.53, "BEEF-vdW": -2.57, "r²SCAN+rVV10": -2.67, "range": "0.25 eV, 10% of their mean size", "signs": "agree"}, "in_rev-vdW-DF2": {"move_off_the_site_Å": 2.31, "height_over_the_clean_face's_outermost_atoms_Å": 0.5, "nearest_neighbours_Å": {"Si": [1.71, 1.76], "Co": [2.09]}, "bader_charge_e": -1.53, "largest_move_of_a_film_atom_Å": 0.25, "it_and_its_neighbours_Å": "O 0.00 0.00 0.50; Si -0.97 -1.31 -0.01; Si 0.78 0.98 -0.75; Co -1.68 1.10 -0.07"}}, {"site_under_the_outermost_atoms_Å": 3.0, "the_guest_lies": "beside or over the vacancy, rather than in it", "formation_energy_eV": {"rev-vdW-DF2": 2.51, "RPBE": 3.04, "BEEF-vdW": 2.87, "r²SCAN+rVV10": 2.55, "range": "0.53 eV, 19% of their mean size", "signs": "agree"}, "energy_over_that_at_4.3_Å_eV": {"rev-vdW-DF2": -0.41, "RPBE": -0.39, "BEEF-vdW": -0.38, "r²SCAN+rVV10": -0.45, "range": "0.07 eV, 17% of their mean size", "signs": "agree"}, "in_rev-vdW-DF2": {"move_off_the_site_Å": 1.21, "height_over_the_clean_face's_outermost_atoms_Å": -1.96, "nearest_neighbours_Å": {"Si": [1.77, 1.79], "Co": [1.95]}, "bader_charge_e": -1.51, "largest_move_of_a_film_atom_Å": 0.23, "it_and_its_neighbours_Å": "O 0.00 0.00 -1.96; Si 1.77 0.01 -2.12; Si -0.41 0.87 -0.46; Co 0.30 -1.55 -0.82"}}, {"site_under_the_outermost_atoms_Å": 4.3, "the_guest_lies": "beside or over the vacancy, rather than in it", "formation_energy_eV": {"rev-vdW-DF2": 2.92, "RPBE": 3.43, "BEEF-vdW": 3.25, "r²SCAN+rVV10": 3.0, "range": "0.51 eV, 16% of their mean size", "signs": "agree"}, "in_rev-vdW-DF2": {"move_off_the_site_Å": 1.11, "height_over_the_clean_face's_outermost_atoms_Å": -4.91, "nearest_neighbours_Å": {"Si": [1.75, 1.76], "Co": [1.97]}, "bader_charge_e": -1.55, "largest_move_of_a_film_atom_Å": 0.2, "it_and_its_neighbours_Å": "O 0.00 0.00 -4.91; Si 0.95 -1.38 -4.40; Si 0.07 0.07 -6.67; Co -1.47 -1.27 -5.23"}}], "doubts": ["Some of these results are doubtful; see the notes after them."], "notes_on_the_results": {"doubts": ["The clean slab may be a magnet, as its test with spin gave no usable energy.", "The state at 3.0 Å may be a magnet, as its test with spin gave no usable energy."]}, "run_times": ["rev-vdW-DF2 single points on a crystal at several volumes in VASP, 2 runs (2 to 8 atoms): 432 to 525 s each on 16 vCPUs (AMD EPYC).", "RPBE single points on a crystal at several volumes in VASP, 2 runs (2 to 8 atoms): 76 to 93 s each on 16 vCPUs (AMD EPYC).", "BEEF-vdW single points on a crystal at several volumes in VASP, 2 runs (2 to 8 atoms): 399 to 598 s each on 16 vCPUs (AMD EPYC).", "r²SCAN+rVV10 single points on a crystal at several volumes in VASP, 2 runs (2 to 8 atoms): 214 to 354 s each on 16 vCPUs (AMD EPYC).", "a search with the learned potential PET-MAD, 5 runs (80 atoms): 106 to 266 s each on 16 vCPUs (AMD EPYC).", "rev-vdW-DF2 relaxation of a slab in VASP, with the learned potential PET-MAD choosing the steps, 9 runs (80 atoms): 978 to 1,407 s each on 16 vCPUs (AMD EPYC, Intel Xeon).", "rev-vdW-DF2 single point on a slab in VASP, with Bader's charges by critic2, 8 runs (80 atoms): 593 to 1,098 s each on 16 vCPUs (AMD EPYC).", "RPBE, BEEF-vdW and r²SCAN+rVV10 single points on a slab in VASP, 5 runs (80 atoms): 2,099 to 4,550 s each on 16 vCPUs (AMD EPYC).", "rev-vdW-DF2 test for spin in VASP, 5 runs (80 atoms): 7,568 to 12,126 s each on 16 vCPUs (AMD EPYC, Intel Xeon).", "rev-vdW-DF2 relaxation of a molecule, and its single points in four functionals, in VASP, 2 runs (2 to 3 atoms): 132 to 209 s each on 16 vCPUs (AMD EPYC)."]}